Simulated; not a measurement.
{"formula": "Ca4RhO6", "space_group": "R-3c", "property": "magnetic ground state among collinear orders", "method": {"name": "r²SCAN", "program": "dft", "known_error": "On oxides and halides that come out as metals without a U in our tests, it told rightly whether a magnet has a net moment or is an antiferromagnet in 25 of 44, and gave moments to 32 of 38 that have no magnetic order. Its competing phases and elements may have used one too. Put on one zero, their energies agreed within 0.13 meV per atom in nine of ten, but about one magnetic run in fifty ended in another state."}, "notes": ["The moments are spins alone, and a site's is that within a sphere whose radius is about 0.4 of its atom's shortest bond. That holds only a third to three quarters of a 4d or 5d ion's spin.", "Without a U, r²SCAN can turn an insulating oxide or halide with moments into a metal.", "r²SCAN can give a metal moments that are too large, or that the real one lacks, and can choose the wrong order."], "caution": "Some of these results are doubtful; see the notes after them.", "values": {"magnetic_order": "ferromagnetic", "kind_of_order_is_decided_in_this_method": false, "net_moment_μB_per_formula_unit": 1.0, "magnetisation_T": 0.084, "site_moments_μB": {"Rh": 0.51, "O": [0.09, 0.06, 0.02]}, "spin_polarisation_at_fermi_level_percent": -100, "whole_band_gap_of_the_insulating_spin_eV": 2.72, "list_of_orders": [{"order": "parallel spins", "energy_meV_per_magnetic_atom": 0}, {"order": "spins opposed in half of the Rh–Rh pairs at 5.56 Å, 1/6 at 5.67 Å and 1/3 at 6.51 Å", "energy_meV_per_magnetic_atom": 9.8}, {"order": "spins opposed in all of the Rh–Rh pairs at 5.56 Å, 1/3 at 5.67 Å and 2/3 at 6.51 Å", "energy_meV_per_magnetic_atom": 17.0}, {"order": "spins opposed in half of the Rh–Rh pairs at 5.56 Å, half at 5.67 Å and 1/3 at 6.51 Å", "energy_meV_per_magnetic_atom": 18.8}]}, "structure": {"cell": {"a": 9.282, "c": 11.134}, "sites": [["Ca", "6a", 0, 0, 0.25], ["Ca", "18e", 0.364, 0, 0.25], ["Rh", "6b", 0, 0, 0], ["O", "36f", 0.0315, 0.1911, 0.3961]], "relaxed_in": "r²SCAN", "starting_structure": "a calculated one from the Alexandria database"}, "ground_state": {"method": "r²SCAN", "program": "dft", "energy_above_hull_meV_per_atom": 15}, "notes_on_the_results": {"notes": ["By their coarse meshes of k-points, the list's energies can be several meV off.", "The polarisation is averaged over about 0.1 eV, and is negative since it favours the minority spin.", "The magnetic order is undecided, since the lowest states are too close to rank with confidence. One of them has opposed spins and no net moment, and the values are for another.", "This is the lowest state found from ten collinear starts. The list's distances and energies, per Rh, are from rougher runs with fewer k-points, on the structure to which parallel spins first relaxed. With the two compared states relaxed and with the full k-points, the best other state lies 3.9 meV per Rh higher. The list leaves out further states, from +31 up.", "Parallel spins gain 9.5 meV per Rh on leaving the crystal's symmetry, under which the electrons share a degenerate level's orbitals equally. That comes from filling some of those orbitals rather than others, together with the distortion, and mostly from the filling if the atoms hardly move.", "A distortion to a lower symmetry strains the crystal by up to 0.9% and shifts atoms by up to 0.03 Å, which is averaged out in the structure that is given. Before that averaging, Rh has 6 O (2 at 1.99, 2 at 2.01 and 2 at 2.04 Å).", "It is a half-metal, with its gap in the majority spin.", "The ground state leaves out spin–orbit coupling, which is strong on Rh, and can change or remove the moments, and with them the order and any gap."]}}